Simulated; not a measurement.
{"formula": "RbPaTe2", "space_group": "R-3m", "property": "band gap", "method": {"name": "HSE06, without phonons or spin–orbit coupling", "program": "dft", "known_error": "In our tests HSE06 left no gap in two magnets that are measured to have one of about 1 eV or more."}, "notes": ["The calculation keeps the crystal's symmetry, so it could miss a gap that needs orbitals or charges to order, or atoms to pair.", "The remaining notes are on the crystal's structure and ground state.", "Few compounds of Pa have been made, so a missing competing phase is likelier than usual.", "A partly filled 5f shell has several states in r²SCAN, and a calculation can end in one that is up to 0.1 eV per atom above the lowest, with another gap and another ranking of the magnetic orders. In our tests, r²SCAN's volumes for metals with moments on uranium, plutonium or americium ran from 6% too small to 15% too large.", "The ground state's moments on protactinium are the spins alone, without the orbital moments that spin–orbit coupling brings. The real moments on protactinium, and their order, may be quite different, and in many such metals they vanish.", "DFT can miss strong correlation in the 5f bands of protactinium, so the real states at the Fermi level may be quite different.", "r²SCAN+rVV10 can give a metal moments that are too large, or that the real one lacks, and can choose the wrong order."], "caution": "The crystal's structure or ground state is in some doubt; see the notes after the results.", "values": {"band_gap_eV": 0.0}, "structure": {"cell": {"a": 4.439, "c": 26.058}, "sites": [["Rb", "3a", 0, 0, 0], ["Pa", "3b", 0, 0, 0.5], ["Te", "6c", 0, 0, 0.2368]], "relaxed_in": "r²SCAN+rVV10", "starting_structure": "a calculated one from the Open Quantum Materials Database"}, "ground_state": {"method": "r²SCAN+rVV10", "program": "dft", "energy_above_hull_meV_per_atom": 14, "band_gap_eV": 0.0, "band_gap_with_spin_orbit_eV": 0.0, "magnetic_order": "antiferromagnetic", "kind_of_order_is_decided_in_this_method": false}, "notes_on_the_results": {"notes": ["The remaining notes are on the crystal's structure and ground state.", "The magnetic order is undecided, since the lowest states are too close to rank with confidence.", "A distortion to a lower symmetry strains the crystal by up to 2.2%, which is averaged out in the structure that is given.", "Spin–orbit coupling takes the ground state's density of states at the Fermi level from 0.39 to 0.48 per eV per atom."]}, "run_times": {"this_property": ["HSE06 single point with band energies (8 atoms, 60 k-points, bands at 5 k-points, spin-polarised): 16 min on 16 vCPUs (Intel Xeon).", "HSE06 single point with band energies (8 atoms, 60 k-points, bands at 5 k-points, spin-polarised): 35 min on 32 vCPUs (Intel Xeon).", "PBEsol+U single point, 4 runs (8 atoms, 12 k-points, spin-polarised): 16 to 68 s each on 4 vCPUs (Intel Xeon), summing to 2.3 min.", "PBEsol+U search for the lowest filling of the orbitals (8 atoms, 12 k-points, spin-polarised, light settings): 2.9 min on 4 vCPUs (Intel Xeon).", "Together these used 23 vCPU-hours."]}}